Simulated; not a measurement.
{"material": "amorphous Ca₀.₆Ga₀.₄O₁.₂ on monolayer MoS₂", "family": "amorphous insulators on monolayer channels", "design": {"channel": "MoS2", "host": "Ca", "guest": "Ga", "share": 0.4, "nitrogen": 0}, "what": "one periodic stack of amorphous Ca₀.₆Ga₀.₄O₁.₂ and monolayer MoS₂, with two interfaces", "formula": "Ca36Ga24Mo12H8O76S24", "method": "A stack is periodic, with one perfect trigonal prismatic sheet of 12 formula units between the two faces of a film of the insulator. The film was melted and quenched alone by the learned potential PET-MAD, with every mass set to 25 u, and four hydrogens on each face, which extra anions balance (two H₂O in an oxide). Restraints kept it within 21 Å, the anions apart, and each hydrogen on an anion near its face. That potential, with D3's dispersion, laid the sheet on the film and set the stack's height. Then r²SCAN+rVV10 relaxed its atoms for up to about eight steps at Γ, and r²SCAN at one other k-point lined up the sheet and the film's middle by the potentials at their atoms. The insulator's edges are medians over 6 cells of the glass alone, which PET-MAD quenched and r²SCAN relaxed. They are from PBE0 with 1/ε∞ of exact exchange, in one snapshot of PET-MAD's zero-point and 300 K vibrations. The sheet is cut from the 2H crystal, as r²SCAN+rVV10 relaxes that. Its edges are the free sheet's in HSE06, each moved as spin–orbit coupling moves r²SCAN's. The code is our DFT code, but for the crystal, the spin–orbit shifts and the glass's ε∞, which are VASP's.", "check_against_measurements": {"summary": "This method failed its check, against 20 barriers for holes by photoemission on MoS₂ and WS₂ of one or more layers. A change of insulator was 1.31 eV off (root mean square), where 0.5 was allowed and predicting no change gives 1.28. The values were 1.0 eV off, and the worst, one each of TiO₂ and ZnO, 2.5 eV. Three changes of channel on silica were 0.95 eV off, against 0.57. Six conduction edges by internal photoemission were from 0.4 eV too low to 1.4 eV too high. These figures are from before hydrogen was tethered to the anions in the melt. The channel's gap, which the barrier for electrons subtracts, is unchecked, as are the density, the permittivity and the bonds.", "properties": {}}, "caveats": ["The barriers rest on the dipoles of the film's faces, which the potential and the assumed amount of hydrogen set, and the standard errors leave that out. The potential feels no long-range field, and nothing keeps a film unpolarised. So a stack's barriers are for the film's middle, between faces whose own can differ by 2 eV. An insulator that is grown on a sheet may meet it quite differently, and its screening of the sheet's gap isn't included.", "A stack has a gap if r²SCAN gives it over 0.3 eV at its one k-point. The others are averaged in, and the mean is unsound if they are the majority.", "By our own rule, a cell is partly crystallised if its cations' strongest Bragg peak is over half a perfect crystal's. Glassy ones have 0.15 to 0.4 of it, and some lie between.", "The hybrid's gaps of these glasses can miss those of real films by about 2 eV either way. Silica's is 9.9 eV against a measured 8.9 (Afanas'ev and Stesmans, 2000).", "The quick quench leaves defects in some films, such as molecules of water, or silicon with under four anions."], "this_stack": {"electron_barrier_ev": 2.599, "hole_barrier_ev": 0.733, "r2scan_gap_at_one_k_point_ev": 1.165}, "mean_of_all_stacks": {"electron_barrier_ev": 2.631, "hole_barrier_ev": 0.701, "percent_with_a_gap": 100.0}, "partly_crystallised": false, "strongest_bragg_peak_of_the_cations": 0.166, "closest_pair_across_without_hydrogen": {"atoms": "S–O", "angstrom": 2.89}, "hydrogens_on_no_anion": 0, "oxygens_with_two_or_more_hydrogens": 0, "quench_ps": 14.7, "structure_from_learned_potential": {"lattice_angstrom": [[11.0, 0.0, 0.0], [-5.5, 9.526, 0.0], [0.0, 0.0, 27.197]], "sites_fractional": [["Mo", 0.1788, 0.6608, 0.056], ["S", 0.8457, 0.3292, 0.9992], ["S", 0.8486, 0.3295, 0.1138], ["Mo", 0.3459, 0.9949, 0.0578], ["S", 0.0115, 0.6617, 0.9997], ["S", 0.0135, 0.6607, 0.1142], ["Mo", 0.1799, 0.1621, 0.0572], ["S", 0.847, 0.8282, 0.0002], ["S", 0.8465, 0.8289, 0.1144], ["Mo", 0.3474, 0.4944, 0.0562], ["S", 0.0137, 0.1606, 0.9994], ["S", 0.0132, 0.163, 0.1139], ["Mo", 0.5139, 0.8272, 0.0565], ["S", 0.1797, 0.4949, 0.999], ["S", 0.1796, 0.4939, 0.1115], ["Mo", 0.513, 0.3299, 0.0578], ["S", 0.1804, 0.9946, 0.0006], ["S", 0.1789, 0.9951, 0.1148], ["Mo", 0.6799, 0.6616, 0.0573], ["S", 0.3472, 0.3272, 0.9999], ["S", 0.3458, 0.3293, 0.1145], ["Mo", 0.8484, 0.9954, 0.057], ["S", 0.5144, 0.6616, 0.9993], ["S", 0.5126, 0.6615, 0.114], ["Mo", 0.681, 0.1633, 0.0569], ["S", 0.3476, 0.8306, 0.0002], ["S", 0.3461, 0.8245, 0.1129], ["Mo", 0.8459, 0.4947, 0.0571], ["S", 0.5124, 0.1626, 0.0005], ["S", 0.5134, 0.1626, 0.1144], ["Mo", 0.0127, 0.828, 0.0576], ["S", 0.6791, 0.4946, 0.0004], ["S", 0.6805, 0.4959, 0.1148], ["Mo", 0.0123, 0.3271, 0.0558], ["S", 0.681, 0.9959, 0.9998], ["S", 0.6803, 0.9949, 0.1134], ["Ca", 0.938, 0.4256, 0.2517], ["O", 0.9803, 0.8398, 0.6203], ["Ca", 0.0484, 0.4195, 0.3656], ["O", 0.9599, 0.3881, 0.8203], ["O", 0.2537, 0.5999, 0.5228], ["Ca", 0.1356, 0.1861, 0.8505], ["Ca", 0.0202, 0.4933, 0.4827], ["O", 0.8729, 0.0087, 0.6861], ["Ga", 0.903, 0.9529, 0.6277], ["Ga", 0.7394, 0.837, 0.389], ["Ca", 0.68, 0.2871, 0.4383], ["O", 0.7309, 0.0838, 0.4614], ["Ga", 0.4393, 0.6788, 0.5409], ["O", 0.1274, 0.7374, 0.5773], ["O", 0.7932, 0.5306, 0.2909], ["Ga", 0.9088, 0.1225, 0.4447], ["O", 0.6022, 0.1117, 0.3771], ["O", 0.6519, 0.529, 0.8583], ["Ga", 0.428, 0.9897, 0.6946], ["Ga", 0.6811, 0.2874, 0.7486], ["Ca", 0.4864, 0.7724, 0.6478], ["Ca", 0.1713, 0.5541, 0.8477], ["O", 0.3738, 0.0204, 0.8231], ["O", 0.0492, 0.7206, 0.4717], ["Ga", 0.5643, 0.9831, 0.4272], ["Ca", 0.8568, 0.5198, 0.8156], ["Ga", 0.3832, 0.6294, 0.376], ["O", 0.2949, 0.5833, 0.7789], ["O", 0.2052, 0.3885, 0.8879], ["O", 0.0731, 0.7125, 0.685], ["O", 0.2682, 0.4382, 0.3504], ["Ga", 0.8412, 0.3066, 0.5723], ["O", 0.5878, 0.8734, 0.8062], ["O", 0.3599, 0.8196, 0.7241], ["Ca", 0.1475, 0.5747, 0.7155], ["Ca", 0.2233, 0.7756, 0.3689], ["Ca", 0.2398, 0.7268, 0.257], ["O", 0.0176, 0.311, 0.4415], ["O", 0.6948, 0.9782, 0.2597], ["O", 0.7908, 0.3676, 0.5156], ["Ca", 0.5876, 0.3627, 0.2539], ["Ga", 0.9443, 0.2696, 0.7722], ["O", 0.5832, 0.708, 0.5003], ["O", 0.4834, 0.5197, 0.2387], ["O", 0.1751, 0.9982, 0.5158], ["O", 0.3506, 0.2669, 0.3057], ["O", 0.1876, 0.0272, 0.74], ["Ga", 0.5355, 0.3905, 0.8155], ["Ca", 0.2062, 0.8683, 0.8718], ["O", 0.4663, 0.5798, 0.591], ["Ga", 0.6678, 0.63, 0.724], ["O", 0.5827, 0.4205, 0.4806], ["O", 0.0001, 0.7726, 0.3687], ["O", 0.9871, 0.1313, 0.7879], ["Ca", 0.2477, 0.4112, 0.4588], ["O", 0.5408, 0.6964, 0.719], ["O", 0.0715, 0.6966, 0.8213], ["Ca", 0.9674, 0.7896, 0.5376], ["O", 0.1687, 0.5105, 0.2247], ["O", 0.6356, 0.2966, 0.8147], ["Ca", 0.3753, 0.2011, 0.4944], ["O", 0.252, 0.5897, 0.64], ["Ca", 0.2306, 0.3729, 0.6052], ["O", 0.1035, 0.1276, 0.2433], ["O", 0.0437, 0.1178, 0.5994], ["O", 0.5677, 0.8246, 0.4046], ["O", 0.3483, 0.938, 0.2144], ["O", 0.659, 0.5625, 0.66], ["O", 0.3053, 0.3168, 0.672], ["Ga", 0.3577, 0.3312, 0.3693], ["O", 0.5591, 0.4573, 0.7521], ["Ca", 0.6813, 0.544, 0.3563], ["O", 0.7597, 0.5911, 0.5633], ["O", 0.7659, 0.121, 0.5797], ["Ga", 0.5967, 0.585, 0.4606], ["Ca", 0.5899, 0.066, 0.8273], ["Ca", 0.5863, 0.0638, 0.2096], ["O", 0.4425, 0.0157, 0.4642], ["Ga", 0.6592, 0.4094, 0.5417], ["O", 0.3448, 0.2736, 0.8063], ["Ca", 0.4921, 0.3083, 0.6542], ["Ca", 0.1136, 0.9974, 0.4142], ["Ca", 0.9074, 0.04, 0.2936], ["O", 0.4776, 0.5363, 0.406], ["O", 0.311, 0.7496, 0.8936], ["O", 0.0862, 0.9848, 0.8866], ["Ca", 0.5357, 0.0706, 0.5884], ["O", 0.9442, 0.0249, 0.4941], ["Ca", 0.2755, 0.8401, 0.5079], ["O", 0.7575, 0.339, 0.6258], ["Ca", 0.8075, 0.1713, 0.6679], ["O", 0.5315, 0.3195, 0.3786], ["O", 0.5002, 0.1363, 0.2843], ["Ga", 0.9666, 0.6825, 0.3056], ["O", 0.0391, 0.3323, 0.7126], ["O", 0.2433, 0.2934, 0.5266], ["Ca", 0.2537, 0.0411, 0.2709], ["O", 0.2403, 0.6151, 0.4172], ["Ga", 0.1452, 0.8427, 0.6361], ["O", 0.7249, 0.7624, 0.3286], ["O", 0.3237, 0.9913, 0.6404], ["Ga", 0.3424, 0.1162, 0.7763], ["O", 0.3861, 0.7312, 0.3201], ["O", 0.7471, 0.1605, 0.7547], ["O", 0.5057, 0.2618, 0.5692], ["Ga", 0.4587, 0.1415, 0.3499], ["Ga", 0.1642, 0.5943, 0.5852], ["Ca", 0.3521, 0.4425, 0.7389], ["O", 0.2588, 0.227, 0.4232], ["O", 0.7696, 0.7003, 0.4286], ["Ca", 0.7118, 0.1581, 0.3045], ["Ga", 0.654, 0.6432, 0.6008], ["Ca", 0.0991, 0.1524, 0.7069], ["O", 0.7302, 0.8341, 0.5987], ["O", 0.0878, 0.8157, 0.2647], ["O", 0.9486, 0.264, 0.3038], ["O", 0.824, 0.749, 0.7563], ["Ca", 0.0485, 0.8061, 0.7557], ["O", 0.9021, 0.0123, 0.3896], ["Ga", 0.922, 0.6597, 0.4223], ["Ca", 0.7165, 0.9477, 0.5296], ["Ca", 0.7858, 0.9354, 0.7622], ["O", 0.0312, 0.4138, 0.5692], ["Ca", 0.2381, 0.3673, 0.2694], ["O", 0.7266, 0.2819, 0.2275], ["O", 0.2786, 0.0011, 0.3604], ["O", 0.8214, 0.4573, 0.7308], ["O", 0.866, 0.4781, 0.4097], ["O", 0.0741, 0.5937, 0.3147], ["Ga", 0.449, 0.7549, 0.7667], ["Ga", 0.1012, 0.1129, 0.536], ["O", 0.5794, 0.0083, 0.6615], ["Ca", 0.5707, 0.7518, 0.2758], ["Ca", 0.8605, 0.5572, 0.6546], ["O", 0.4728, 0.8535, 0.5593], ["O", 0.4913, 0.1685, 0.7254], ["H", 0.2914, 0.9135, 0.1853], ["H", 0.0716, 0.1039, 0.2099], ["H", 0.1825, 0.5035, 0.19], ["H", 0.485, 0.5332, 0.2036], ["H", 0.3878, 0.7509, 0.9105], ["H", 0.2676, 0.4178, 0.9154], ["H", 0.0072, 0.9395, 0.9084], ["H", 0.6398, 0.6098, 0.8579]]}, "structure_after_r2scan": {"lattice_angstrom": [[11.0, 0.0, 0.0], [-5.5, 9.526, 0.0], [0.0, 0.0, 27.197]], "sites_fractional": [["Mo", 0.2351, 0.6646, 0.0477], ["S", 0.9013, 0.3312, 0.9902], ["S", 0.9023, 0.3316, 0.1055], ["Mo", 0.4012, 0.9975, 0.0479], ["S", 0.0682, 0.6639, 0.9901], ["S", 0.0682, 0.6649, 0.1052], ["Mo", 0.2342, 0.1644, 0.0472], ["S", 0.9004, 0.8307, 0.9904], ["S", 0.9016, 0.8308, 0.1052], ["Mo", 0.4009, 0.4977, 0.0474], ["S", 0.0668, 0.1638, 0.99], ["S", 0.0687, 0.1649, 0.1052], ["Mo", 0.5681, 0.8314, 0.0482], ["S", 0.2342, 0.4982, 0.9901], ["S", 0.2347, 0.4973, 0.1047], ["Mo", 0.5679, 0.3316, 0.0478], ["S", 0.2349, 0.9971, 0.9898], ["S", 0.2334, 0.9979, 0.1045], ["Mo", 0.7346, 0.6641, 0.0479], ["S", 0.4013, 0.3314, 0.9899], ["S", 0.4004, 0.3308, 0.105], ["Mo", 0.9016, 0.9978, 0.0481], ["S", 0.5682, 0.6652, 0.9902], ["S", 0.5674, 0.6637, 0.1052], ["Mo", 0.7354, 0.1652, 0.0481], ["S", 0.4023, 0.8315, 0.9907], ["S", 0.4014, 0.8307, 0.1054], ["Mo", 0.9012, 0.4975, 0.048], ["S", 0.5683, 0.1646, 0.9904], ["S", 0.5675, 0.1647, 0.1051], ["Mo", 0.0675, 0.8308, 0.0474], ["S", 0.7348, 0.4977, 0.9903], ["S", 0.7344, 0.4975, 0.1055], ["Mo", 0.068, 0.331, 0.0475], ["S", 0.7348, 0.9982, 0.9907], ["S", 0.7349, 0.9983, 0.1057], ["Ca", 0.9336, 0.4429, 0.252], ["O", 0.97, 0.8462, 0.621], ["Ca", 0.0314, 0.4342, 0.3687], ["O", 0.9203, 0.3599, 0.833], ["O", 0.2289, 0.5784, 0.5338], ["Ca", 0.1121, 0.1302, 0.8477], ["Ca", 0.9957, 0.4735, 0.497], ["O", 0.8772, 0.0224, 0.6883], ["Ga", 0.8937, 0.9593, 0.6288], ["Ga", 0.7405, 0.83, 0.387], ["Ca", 0.6731, 0.2809, 0.4401], ["O", 0.6985, 0.0737, 0.4614], ["Ga", 0.4212, 0.6687, 0.5444], ["O", 0.1282, 0.7447, 0.5827], ["O", 0.7938, 0.5326, 0.2926], ["Ga", 0.8798, 0.1179, 0.4429], ["O", 0.5941, 0.1079, 0.3745], ["O", 0.6469, 0.5463, 0.8562], ["Ga", 0.4105, 0.988, 0.7025], ["Ga", 0.6679, 0.2886, 0.7505], ["Ca", 0.479, 0.7757, 0.6482], ["Ca", 0.1505, 0.5011, 0.8527], ["O", 0.3903, 0.0146, 0.8327], ["O", 0.0189, 0.6859, 0.4793], ["Ga", 0.5481, 0.9651, 0.4199], ["Ca", 0.8407, 0.5119, 0.8224], ["Ga", 0.3735, 0.6288, 0.3781], ["O", 0.2914, 0.5874, 0.7871], ["O", 0.1709, 0.3295, 0.8925], ["O", 0.0525, 0.7185, 0.6897], ["O", 0.2428, 0.4326, 0.3582], ["Ga", 0.8062, 0.3042, 0.5812], ["O", 0.5781, 0.8819, 0.8141], ["O", 0.3365, 0.8271, 0.7371], ["Ca", 0.1186, 0.5948, 0.7372], ["Ca", 0.231, 0.7975, 0.3756], ["Ca", 0.2359, 0.7376, 0.2605], ["O", 0.9852, 0.3084, 0.4437], ["O", 0.696, 0.9969, 0.2623], ["O", 0.7665, 0.36, 0.5213], ["Ca", 0.5886, 0.3888, 0.2504], ["Ga", 0.9288, 0.2631, 0.7803], ["O", 0.5621, 0.7082, 0.5011], ["O", 0.4875, 0.5509, 0.2327], ["O", 0.1506, 0.9948, 0.5078], ["O", 0.4144, 0.3536, 0.309], ["O", 0.1713, 0.0359, 0.7673], ["Ga", 0.5195, 0.402, 0.8164], ["Ca", 0.201, 0.8359, 0.8628], ["O", 0.4545, 0.5762, 0.5947], ["Ga", 0.6364, 0.6265, 0.7297], ["O", 0.5678, 0.4259, 0.4838], ["O", 0.0029, 0.7776, 0.3755], ["O", 0.952, 0.1123, 0.7947], ["Ca", 0.2223, 0.4088, 0.455], ["O", 0.5324, 0.72, 0.7222], ["O", 0.0612, 0.6734, 0.8093], ["Ca", 0.9596, 0.7844, 0.5403], ["O", 0.1635, 0.527, 0.2227], ["O", 0.6223, 0.3061, 0.8151], ["Ca", 0.355, 0.2111, 0.4935], ["O", 0.244, 0.587, 0.6517], ["Ca", 0.1988, 0.3551, 0.6025], ["O", 0.1252, 0.1682, 0.2505], ["O", 0.0153, 0.1146, 0.5926], ["O", 0.5663, 0.815, 0.3991], ["O", 0.343, 0.9404, 0.2112], ["O", 0.6409, 0.5629, 0.6661], ["O", 0.2736, 0.3017, 0.6701], ["Ga", 0.3579, 0.3437, 0.3738], ["O", 0.5053, 0.4557, 0.754], ["Ca", 0.6626, 0.5203, 0.3571], ["O", 0.7463, 0.5867, 0.5699], ["O", 0.736, 0.118, 0.5838], ["Ga", 0.5866, 0.5908, 0.4617], ["Ca", 0.6152, 0.0919, 0.835], ["Ca", 0.5816, 0.0752, 0.2112], ["O", 0.3813, 0.9397, 0.4423], ["Ga", 0.6356, 0.4094, 0.5442], ["O", 0.3444, 0.2593, 0.8277], ["Ca", 0.467, 0.2993, 0.658], ["Ca", 0.1015, 0.0023, 0.4131], ["Ca", 0.915, 0.0735, 0.2962], ["O", 0.4683, 0.5333, 0.4071], ["O", 0.2705, 0.6966, 0.8991], ["O", 0.0463, 0.9139, 0.8806], ["Ca", 0.5038, 0.061, 0.5938], ["O", 0.9139, 0.0198, 0.4914], ["Ca", 0.2572, 0.8039, 0.5031], ["O", 0.7158, 0.3233, 0.636], ["Ca", 0.7817, 0.1592, 0.6707], ["O", 0.5102, 0.2991, 0.3908], ["O", 0.4935, 0.1536, 0.2832], ["Ga", 0.9618, 0.6947, 0.3098], ["O", 0.059, 0.3525, 0.7308], ["O", 0.2158, 0.2892, 0.5236], ["Ca", 0.2479, 0.0469, 0.2683], ["O", 0.2385, 0.6231, 0.4224], ["Ga", 0.1305, 0.8454, 0.6401], ["O", 0.7293, 0.7493, 0.3284], ["O", 0.3057, 0.9983, 0.6496], ["Ga", 0.3492, 0.117, 0.7914], ["O", 0.3791, 0.7221, 0.3197], ["O", 0.7377, 0.1647, 0.7554], ["O", 0.4829, 0.2544, 0.5695], ["Ga", 0.4516, 0.1435, 0.3507], ["Ga", 0.1525, 0.596, 0.598], ["Ca", 0.3168, 0.48, 0.719], ["O", 0.2417, 0.2289, 0.4229], ["O", 0.7624, 0.7014, 0.4315], ["Ca", 0.7074, 0.1807, 0.3038], ["Ga", 0.6432, 0.6447, 0.6063], ["Ca", 0.0948, 0.1569, 0.7202], ["O", 0.7127, 0.8354, 0.6043], ["O", 0.0768, 0.8255, 0.2659], ["O", 0.9389, 0.2849, 0.305], ["O", 0.7926, 0.7436, 0.7627], ["Ca", 0.0169, 0.8101, 0.76], ["O", 0.8882, 0.0167, 0.3872], ["Ga", 0.9097, 0.6531, 0.4253], ["Ca", 0.6973, 0.9477, 0.5321], ["Ca", 0.7565, 0.9302, 0.7616], ["O", 0.9975, 0.4208, 0.5861], ["Ca", 0.2618, 0.4137, 0.2746], ["O", 0.7222, 0.2973, 0.2226], ["O", 0.2643, 0.0162, 0.3521], ["O", 0.8114, 0.4612, 0.7364], ["O", 0.8353, 0.4737, 0.4048], ["O", 0.0746, 0.6106, 0.3172], ["Ga", 0.436, 0.7638, 0.7751], ["Ga", 0.0742, 0.1053, 0.5301], ["O", 0.5558, 0.9997, 0.6669], ["Ca", 0.5801, 0.767, 0.2796], ["Ca", 0.8404, 0.5505, 0.6599], ["O", 0.4523, 0.8469, 0.5603], ["O", 0.4737, 0.1679, 0.7319], ["H", 0.283, 0.9078, 0.1828], ["H", 0.0956, 0.1598, 0.2167], ["H", 0.1842, 0.5214, 0.1886], ["H", 0.4878, 0.5746, 0.1986], ["H", 0.3699, 0.7325, 0.8953], ["H", 0.2689, 0.3635, 0.8991], ["H", 0.9492, 0.8566, 0.89], ["H", 0.6546, 0.6351, 0.8477]]}, "definitions": "The barrier for holes is the channel's valence edge less the insulator's, and that for electrons is the insulator's conduction edge less the channel's. By our own rule, the glass's valence edge passes over one filled level for every 20 anions, which in oxides usually puts it 0.2 to 0.7 eV under the highest, and with nitrogen can put it further. Its conduction edge passes over up to as many empty levels that are spread over fewer than ten atoms.", "run_times": ["r²SCAN and HSE06 on the channel in our DFT code, 2 runs (3 to 12 atoms): 8 to 30 s each on 16 vCPUs (AMD EPYC, Intel Xeon).", "melt, quench and vibrations of the glass with PET-MAD, 6 runs (121 atoms): 2,902 to 3,726 s each on 4 vCPUs (AMD EPYC).", "r²SCAN relaxation of the glass in our DFT code, 6 runs (121 atoms): 150 to 550 s each on 16 vCPUs (AMD EPYC, Intel Xeon).", "levels of the glass in our DFT code, once with HSE06 and twice with dielectric-dependent PBE0, 6 runs (121 atoms): 398 to 678 s each on 16 vCPUs (AMD EPYC, Intel Xeon).", "melt and quench of the film with PET-MAD, 16 runs (144 atoms): 1,840 to 4,546 s each on 4 vCPUs (AMD EPYC).", "relaxation of the sheet on the film with PET-MAD and D3, 16 runs (180 atoms): 439 to 1,030 s each on 4 vCPUs (AMD EPYC).", "r²SCAN+rVV10 relaxation of the stack in our DFT code, 16 runs (180 atoms): 79 to 200 s each on 16 vCPUs (AMD EPYC, Intel Xeon)."]}